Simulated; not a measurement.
{"step": "Hf(NH)F4* → Hf(HF)NF3*", "face": "HfN(100)", "about": "Part of a network of reactions for the thermal atomic layer deposition of HfN on itself. The slab was cut from the crystal at rev-vdW-DF2's lattice (a = 4.529 Å), and is 6.9 Å thick, with its lowest 50% of atoms held and Hf and N outermost. In rev-vdW-DF2 it had the lowest surface energy of 6 endings with the film's own formula, of 6 low-index faces that aren't polar, each in its smallest cell. In rev-vdW-DF2's tests of this slab with Cl, CO and an adatom, a finer k-mesh than the energies' moved an energy of adsorption by up to 0.02 eV (1.1%), a wider cell (where the site was the same) by 0.01 eV (0.6%), and more held layers by 0.07 eV (3.0%), where the percentages are of those energies' mean size. Its low work function can bring the program's warning of density in the vacuum, but 7.5 Å more vacuum moved the energies of NH₃, NH₂ and Br by at most 0.001 eV (0.1% of their binding). Vibrations are taken on a rigid slab, so by the reduced mass the stretch of a bond to one of its N, other than H's, can be a quarter or more too low.", "method": "Plane-wave PAW DFT in our DFT code. rev-vdW-DF2 made the structures and vibrations, from starts that learned potentials proposed, and r²SCAN+rVV10, optB88-vdW and RPBE are single points on those structures. optB88-vdW is close kin to rev-vdW-DF2, so their agreement shows little, and RPBE has no dispersion, so it binds large fragments too weakly. A star marks what is adsorbed. Each fragment is alone in its cell on a clean face, where a film that grows is crowded and rough. Energies are electronic, with no zero-point energy unless they say so. The slab is Hf40N40, with its lowest 40 atoms held, in a cell of 1.03 nm² by 25 Å, with a dipole correction. Its k-mesh is 2×2 shifted for structures and 3×3 for energies, which are extrapolated from a Gaussian smearing of 0.2 eV. Each energy had a search for lower electronic states. rev-vdW-DF2's also tested for a magnet, and the other methods have spin only where it found one. Wavenumbers are with the slab held still, so by the reduced mass the stretch of a bond to one of its atoms is too low, by up to about half where that atom is much the lighter. Reactants and products are each at their lowest found, and apart, from runs that aren't among those timed here. Atoms count as bonded within 1.22 times the sum of their covalent radii plus 0.1 Å, and hollows of different stacking aren't told apart.", "search": "The learned potential PET-MAD began 36 scans and 80 guesses with the bonds half made, and refined the lowest. DFT tried 1 of the lowest paths, and a lower one may exist. Moves between sites and conformers are taken to be faster than the step. One calculator jumped between all these structures, which is the likely cause of any warning on its trajectory's energy.", "known_errors": ["Against 15 barriers of small molecules on Ru, Rh, Ir and NiAl, derived from measurements (three are those of functionals that match molecular beams, one of them RPBE), the mean absolute error was 0.41 eV (46% of the mean size) in rev-vdW-DF2, 0.50 (55%) in r²SCAN+rVV10, 0.35 (39%) in optB88-vdW and 0.16 (18%) in RPBE. On average rev-vdW-DF2 put the 7 from the gas 0.56 eV (77%) too low, the 5 splittings on the surface 0.29 eV (31%) too low and the 3 recombinations 0.28 eV (22%) too high. In rev-vdW-DF2, 29 differences between them of over 0.2 eV (0.87 on average) were 58% off, and 86% had the right sign. So rev-vdW-DF2 missed our pass mark (0.2 eV and 25%, with differences under 50% off and 85% right in sign). RPBE met it. Trends between faces are barely tested. No measured case had a halogen, a precursor or a large ligand, or was on Mo or a silicide.", "In all 26 whole reactions that were checked against tabulated enthalpies (of metal halides, carbonyls and RuO₄), all four methods put the way from the gaseous precursor to the film too far uphill, by a mean 1.6 to 1.9 eV a molecule (47% to 57% of the mean size). Their spread doesn't show this error, and how it's shared among the steps is unknown.", "A random 162 steps were searched again on PET-MAD alone, about three times as hard and from another seed. In rev-vdW-DF2 its top was over 0.1 eV lower (about 14% of a typical barrier) in 24, and that much higher in 11. Only 10 of the lower ones were converged saddles that lead to the products, and those were at most 0.5 eV lower.", "As a test of the program alone, VASP made r²SCAN+rVV10 single points on the same structures for 1099 steps of smaller fragments without spin. Its barriers differed from our DFT code's by a mean 0.004 eV (0.6% of their mean size), and by at most 0.03."], "outcome": "On the lowest proposed path DFT found no saddle, and its products relaxed straight back to the reactants. The path may rise further, so the barrier is a lower bound for it. The top is no stationary point: DFT relaxed it with its reacting coordinates held where PET-MAD's path was highest, and with springs on any other bond within the adsorbate that was about to part.", "top_above_the_reactants_eV": {"r²SCAN+rVV10": 3.65, "optB88-vdW": 3.5, "RPBE": 3.33}, "reaction_energy_eV": {"rev-vdW-DF2": 2.67, "r²SCAN+rVV10": 2.8, "optB88-vdW": 2.73, "RPBE": 2.72, "range": "0.13 eV, 5% of their mean size (0.13 eV without RPBE)", "signs": "agree"}, "rates": {"about": "By transition-state theory, at kT/h over the highest in free energy of the top and the two sides, with no tunnelling, diffusion or count of equivalent paths. Where two fragments meet, a constant is per site, and is to be multiplied by both coverages. The adsorbate's atoms vibrate harmonically on a rigid slab, with imaginary modes and those under 50 cm⁻¹ raised to that, which understates the entropy of what is loosely bound.", "°C": [200, 300, 400], "forward": {"rev-vdW-DF2_zero_point_change_to_the_top_eV": -0.04, "rev-vdW-DF2_prefactor_over_the_top_at_300_°C_per_s": "1.0e+14", "log10_rate_constant_per_s": {"rev-vdW-DF2": [-22.5, -16.1, -11.5], "r²SCAN+rVV10": [-24.5, -17.7, -13.0], "optB88-vdW": [-23.0, -16.4, -11.8], "RPBE": [-21.1, -14.9, -10.5], "range": [3.4, 2.8, 2.5], "range_without_RPBE": [2.0, 1.6, 1.5]}}, "backward": {"rev-vdW-DF2_zero_point_change_to_the_top_eV": -0.04, "rev-vdW-DF2_prefactor_over_the_top_at_300_°C_per_s": "1.3e+14", "log10_rate_constant_per_s": {"rev-vdW-DF2": [6.1, 7.6, 8.6], "r²SCAN+rVV10": [5.4, 7.0, 8.1], "optB88-vdW": [6.3, 7.7, 8.8], "RPBE": [8.0, 9.1, 10.0], "range": [2.6, 2.1, 1.9], "range_without_RPBE": [0.9, 0.7, 0.7]}}}, "in_rev-vdW-DF2": {"apart": {"Hf(NH)F4*": "Hf to 4 Hf and 1 N; F to 1 Hf (×3); N to 1 Hf", "Hf(HF)NF3*": "Hf to 4 Hf and 1 N; F to 1 Hf (×3); N to 1 Hf"}, "along_the_path": {"before": {"eV_against_the_top_on_the_structures_mesh": -3.49, "parting_N6–H7_Å": 1.02, "forming_F4–H7_Å": 3.65, "bonded": "Hf to 4 Hf and 1 N; F to 1 Hf (×3); N to 1 Hf"}, "top": {"eV_against_the_top_on_the_structures_mesh": 0.0, "parting_N6–H7_Å": 2.67, "forming_F4–H7_Å": 0.94, "bonded": "Hf to 4 Hf and 1 N; F to 1 Hf (×3); N to 1 Hf"}}, "at_the_top": {"bonds_to_the_slab_Å": {"Hf1–N(s)": [2.42], "Hf1–Hf(s)": [3.14, 3.29, 3.5, 3.68], "F2–Hf(s)": [2.12], "F4–Hf(s)": [2.56], "F5–Hf(s)": [2.22], "N6–Hf(s)": [1.96]}, "own_bonds_Å": {"Hf1–F2": 2.2, "Hf1–F3": 1.93, "Hf1–F4": 2.6, "Hf1–F5": 2.03, "Hf1–N6": 1.92, "F4–H7": 0.94}, "bader_charge_e": -1.33, "bader_charges_e": {"Hf1": 2.45, "F2": -0.78, "F3": -0.71, "F4": -0.77, "F5": -0.76, "N6": -1.5, "H7": 0.73}, "work_function_eV": {"clean": 2.87, "with_it": 4.1}, "d_band_centre_of_the_bonded_atoms_when_clean_eV": 1.44, "largest_move_of_a_slab_atom_Å": 0.41, "wavenumbers_cm-1": "446i 53i 66 83 107 123 125 137 144 157 191 224 280 306 324 384 465 587 627 783 3732", "structure_Å": "Hf1 0.00 0.00 2.48; F2 -1.30 -1.73 2.07; F3 -0.43 -0.12 4.36; F4 -2.36 1.08 2.43; F5 1.72 -1.03 2.13; N6 0.54 1.82 2.20; H7 -2.06 1.90 2.78; Hf(s) 0.73 2.10 0.27; Hf(s) 1.80 -1.02 -0.08; Hf(s) -2.37 1.06 -0.13; Hf(s) -1.34 -2.04 -0.02; N(s) -0.29 0.01 0.07"}}, "run_times": ["a search for a fragment's poses with the learned potential PET-MAD (87 atoms): 562 s on 16 vCPUs (AMD EPYC).", "a search for a step's saddles with the learned potential PET-MAD (87 atoms): 962 s on 16 vCPUs (AMD EPYC).", "rev-vdW-DF2 search for a saddle and its ends in our DFT code, with the learned potential PET-MAD choosing the steps (87 atoms): 1,191 s on 16 vCPUs (AMD EPYC).", "rev-vdW-DF2 relaxation of a slab in our DFT code (80 atoms): 41 s on 16 vCPUs (AMD EPYC).", "rev-vdW-DF2 single point on a slab in our DFT code, with a search for lower electronic states, 3 runs (80 to 87 atoms): 50 to 641 s each on 16 vCPUs (AMD EPYC, Intel Xeon).", "r²SCAN+rVV10 single point on a slab in our DFT code, with a search for lower electronic states, 2 runs (80 to 87 atoms): 185 to 284 s each on 16 vCPUs (AMD EPYC).", "optB88-vdW single point on a slab in our DFT code, with a search for lower electronic states, 2 runs (80 to 87 atoms): 68 to 105 s each on 16 vCPUs (AMD EPYC).", "RPBE single point on a slab in our DFT code, with a search for lower electronic states, 2 runs (80 to 87 atoms): 60 to 83 s each on 16 vCPUs (AMD EPYC).", "rev-vdW-DF2 force constants of an adsorbate by finite differences in our DFT code, 2 runs (87 atoms): 365 to 2,435 s each on 16 vCPUs (AMD EPYC, Intel Xeon)."]}